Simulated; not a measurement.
{"formula": "AgFeSe2", "space_group": "I-42d", "property": "relaxed structure and ground state", "method": {"name": "vdW-DF-cx", "program": "VASP 6.6.1", "in_general": "The crystal is relaxed with density functional theory in VASP, a plane-wave PAW code, using vdW-DF-cx, a nonlocal van der Waals functional, with spin. DFT starts from a learned potential's guess (PET-MAD or PET-OMat) where that lies near the starting structure, and from the starting structure too where the guess goes far. A few collinear magnetic orders are tried wherever a moment survives, and the relaxation keeps the starting symmetry unless such an order lowers it. All this is at 0 K, for perfectly ordered crystals, without zero-point energy, spin–orbit coupling or a Hubbard U. VASP gives the energies, forces and stresses, and our own optimiser moves the atoms and the cell, with the stress corrected for the finite cutoff.", "caveats": ["This functional's exchange is a GGA's, which makes a magnetic insulator's gap far too narrow, or closes it. In our test rev-vdW-DF2 gave NiCl₂ 1.0 eV, where HSE06 gave 4.2.", "The ground state's runs didn't search the filling of the open d or f shell, so a state of lower energy, perhaps with a gap, may have been missed."]}, "notes": ["This functional's exchange is a GGA's, which makes a magnetic insulator's gap far too narrow, or closes it. In our test rev-vdW-DF2 gave NiCl₂ 1.0 eV, where HSE06 gave 4.2."], "caution": "Some of these results are doubtful; see the notes after them.", "values": {"volume_Å3_per_atom": 23.03, "density_g_per_cm3": 5.8, "formation_energy_eV_per_atom": -0.084, "band_gap_eV": 0.0, "magnetic_order": "antiferromagnetic", "net_spin_moment_μB_per_formula_unit": 0.0, "largest_atomic_spin_moment_μB": 3.0}, "structure": {"cell": {"a": 5.851, "c": 10.761}, "sites": [["Ag", "4a", 0, 0, 0], ["Fe", "4b", 0, 0, 0.5], ["Se", "8d", 0.2903, 0.25, 0.125]], "relaxed_in": "vdW-DF-cx", "starting_structure": "a calculated one from the Alexandria database", "before_relaxation": {"space_group": "I-42d", "cell": {"a": 5.92, "c": 11.084}, "sites": [["Ag", "4a", 0, 0, 0], ["Fe", "4b", 0, 0, 0.5], ["Se", "8d", 0.2869, 0.25, 0.125]]}}, "notes_on_the_results": {"notes": ["Relaxed AgFeSe₂: space group I-42d, 8 atoms in the primitive cell, 23.03 Å³ per atom, 5.80 g/cm³", "Neighbours: Ag has 4 Se at 2.61 Å [AgSe₄ tetrahedron, angles 105 to 118°]. Fe has 4 Se at 2.34 Å [FeSe₄ tetrahedron]. Se has 2 Fe at 2.34 Å (117° apart) and 2 Ag at 2.61 Å. The shortest Ag–Ag distance is 3.97 Å, Ag–Fe 3.97 Å and Fe–Fe 3.97 Å.", "Formation energy: −0.084 eV per atom, from fcc Ag (space group Fm-3m), ferromagnetic bcc Fe (space group Im-3m) and trigonal Se (space group P3_121).", "Magnetism: undecided, since the states that were compared may fill their orbitals differently. The results here are for the one that ends lowest, which is antiferromagnetic, with no net moment. Spins are opposed in all of the Fe–Fe pairs at 3.97 Å. The spins form alternating (001) layers, 2.7 Å apart. The moments within atomic spheres, whose radii are about 0.4 of each atom's shortest bond and so grow with it, are Fe ±3.00 μB.", "This is the lowest state found from 11 collinear starts. On the structure relaxed from parallel spins, rougher runs with fewer k-points give the states these energies in meV per Fe, by the share of Fe–Fe pairs that are opposed: this order (all at 3.95 Å and none at 5.83 Å), −412; 3/4 at 3.95 Å and half at 5.83 Å, −329; half at 3.95 Å and all at 5.83 Å, −215; half at 3.95 Å and none at 5.83 Å, −196; parallel, 0. With each relaxed and with the full k-points, this state lies 418 meV per Fe below parallel spins. The list leaves out further states, from −88 up.", "The starting symmetry leaves electrons in a partly filled degenerate level, which this order's lower symmetry splits. Parallel spins weren't found with it split alike, so the difference between the two isn't a coupling of spins alone, and isn't counted as one.", "Band gap (vdW-DF-cx): none, or under 0.05 eV, as the valence and conduction bands touch or nearly do. The density of states at the Fermi level, averaged over about 0.1 eV, is 0.06 per eV per atom."]}, "run_times": {"this_calculation": ["The learned potential PET-OMat, first guess at the structure, which DFT may not use (8 atoms): 9 s on 4 vCPUs (AMD EPYC).", "VASP, vdW-DF-cx single point, 12 runs (8 atoms): from 41 s (147 k-points, light settings) to 2.6 min (75 k-points, spin-polarised, light settings) on 16 vCPUs, summing to 20 min.", "VASP, vdW-DF-cx single point, 4 runs (16 atoms, 64 k-points, spin-polarised, light settings): 2.5 to 4.2 min each on 32 vCPUs (AMD EPYC), summing to 13 min.", "The learned potential PET-OMat, finite-difference Hessian to precondition DFT's relaxation, 2 runs (8 atoms): 9 to 10 s each on 4 vCPUs (AMD EPYC).", "VASP, vdW-DF-cx relaxation, 2 runs (8 atoms, spin-polarised): 5.2 min (75 k-points, 3 steps) and 18 min (5×5×5 k-mesh, 9 steps) on 16 vCPUs (Intel Xeon).", "VASP, vdW-DF-cx single point with band energies (8 atoms, 5×5×5 k-mesh, bands at 433 k-points, spin-polarised): 16 min on 16 vCPUs (Intel Xeon).", "Together these used 22 vCPU-hours."]}}